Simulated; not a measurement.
{"material": "amorphous Sn₄₈Zn₃₄In₁₈ oxide", "family": "amorphous oxide semiconductors", "design": {"base": "Sn", "second": "Zn", "second_percent": 34, "third": "In", "third_percent": 18, "fourth": null, "fourth_percent": 0}, "nominal_atomic_percent": {"In": 7.0, "O": 61.09, "Sn": 18.68, "Zn": 13.23}, "method": "One cell of this glass, which learned potentials quenched from the melt and DFT then relaxed. One cell's values scatter about the glass's. Springs kept the hot anions from pairing. So fast a quench leaves more disorder than a real glass has, and the composition may really crystallise or unmix. VASP then calculated the cells in r²SCAN+rVV10 at one k-point, without spin. A cell counts as relaxed if no force is over 0.15 eV/Å. A learned potential proposes how the ions follow a strain or a field, and directions in which it slides are pinned. That can leave one cell's modulus a fifth too high. The moduli are Voigt's averages, an upper bound. Neighbours are counted within 1.32 times the cation's usual distance to its three nearest anions, and their means are over the cations. The mean bond length averages each kind of bond's median. The formation energy is from the elements' crystals and molecules, whose runs had their own cutoff and k-meshes, with no correction. The electrons' responses are plain r²SCAN's. The spectrum is of independent electrons on a finer mesh, with the empty bands raised by HSE06's shift. Tauc's line is fitted where α is 30,000 to 200,000 per cm, and no gap is given where it ends well below the cells' lowest transitions. The index is at 633 nm, from ε∞ in a finite field, with that spectrum's dispersion.", "check_against_measurements": {"summary": "Against measurements on dense films and bulk glasses of oxides and oxynitrides, this method's mean error, and its root-mean-square error in a change, were: density 1% low and 5% (45 cases); Young's modulus 18% low and 21% (29 cases); index 1% high and 3% (34 cases); dielectric constant κ 3% low and 37% (76 cases); Tauc gap 13% low and 23% (31 cases, and 1 with no value). Over amorphous materials of all sorts, they were 1% high and 2% for 50 bond lengths, and 1% high and 13% for 53 coordination numbers. No formation energy or thermal conductivity was compared.", "properties": {"density": {"bar": "met", "least_change_taken_as_resolved": "12%"}, "Young's modulus": {"bar": "missed, with an error in a change of 21% (23% among films), against a bar of 11% and 64% for predicting no change", "least_change_taken_as_resolved": "26%"}, "refractive index": {"bar": "missed, with an error in a change of 4.1% among films, against a bar of 3.5% and 19% for predicting no change", "least_change_taken_as_resolved": "7%"}, "dielectric constant κ": {"bar": "missed, with an error in a change of 37% (45% among films), against a bar of 15% and 90% for predicting no change", "least_change_taken_as_resolved": "57%"}, "mean bond length": {"bar": "missed, with an error in a change of 2.7% among films, against a bar of 2% and 22% for predicting no change", "least_change_taken_as_resolved": "4%"}, "mean coordination number": {"bar": "missed, with an error in a change of 13% (15% among films), against a bar of 10% and 69% for predicting no change", "least_change_taken_as_resolved": "17%"}}}, "atoms_in_the_cell": {"In": 8, "O": 63, "Sn": 19, "Zn": 13}, "density_g_per_cm3": 6.356, "youngs_modulus_gpa": 107.753, "mean_coordination": 5.4, "mean_bond_length_angstrom": 2.069, "formation_energy_ev_per_atom": -1.723, "bulk_modulus_gpa": 108.077, "shear_modulus_gpa": 40.392, "failures": [], "structure_from_the_learned_potential": {"cubic_cell_side_angstrom": 10.965, "positions_angstrom": {"In": [[8.907, 0.021, 6.472], [7.965, 4.805, 6.421], [8.393, 7.696, 9.021], [8.272, 5.977, 3.338], [10.471, 4.52, 0.626], [4.343, 7.417, 0.192], [4.907, 2.535, 9.954], [2.53, 4.619, 9.628]], "O": [[10.634, 10.82, 7.672], [1.032, 7.86, 5.965], [9.673, 1.355, 4.921], [4.216, 1.439, 5.446], [3.706, 9.307, 3.311], [5.363, 10.532, 7.399], [8.962, 9.371, 5.15], [3.282, 4.167, 6.167], [6.045, 5.945, 3.988], [7.562, 9.249, 10.296], [8.45, 4.108, 4.398], [2.924, 9.635, 5.934], [7.115, 0.79, 5.149], [1.403, 0.005, 10.464], [3.22, 7.035, 4.448], [9.867, 4.985, 6.961], [7.243, 3.824, 9.065], [6.071, 2.848, 3.359], [0.727, 8.154, 2.927], [6.071, 6.518, 10.229], [0.083, 8.153, 10.943], [2.962, 9.174, 0.543], [0.398, 5.145, 9.871], [1.521, 2.231, 5.29], [10.765, 10.762, 2.252], [3.122, 3.043, 10.931], [1.148, 5.443, 4.83], [0.021, 2.51, 2.651], [9.57, 0.699, 10.335], [5.149, 0.71, 2.034], [10.027, 5.801, 2.216], [2.198, 0.411, 7.916], [5.582, 8.534, 1.698], [1.397, 4.73, 1.65], [3.549, 3.54, 3.024], [7.766, 9.26, 7.624], [8.607, 8.152, 2.398], [4.52, 0.384, 10.059], [4.262, 6.228, 1.976], [4.213, 7.016, 7.027], [2.66, 6.601, 10.264], [10.031, 2.482, 8.414], [4.749, 8.833, 9.419], [1.587, 5.805, 7.86], [5.802, 3.557, 0.662], [1.903, 8.783, 8.591], [8.72, 6.676, 5.235], [4.54, 2.193, 7.874], [8.231, 1.363, 2.283], [7.146, 5.385, 1.726], [5.866, 8.564, 5.055], [8.792, 3.28, 0.286], [4.519, 4.587, 8.968], [0.453, 2.445, 0.147], [8.809, 6.23, 10.524], [6.775, 1.242, 10.346], [2.384, 1.204, 2.778], [10.294, 7.642, 8.158], [7.579, 1.003, 7.897], [1.645, 2.91, 8.398], [7.156, 6.617, 7.433], [0.689, 10.258, 4.863], [6.469, 3.363, 6.317]], "Sn": [[4.31, 1.682, 3.5], [2.754, 2.12, 6.88], [7.567, 8.138, 5.96], [5.391, 4.634, 2.488], [6.235, 10.34, 9.228], [2.564, 6.205, 6.193], [9.94, 1.394, 1.209], [7.236, 4.935, 10.75], [8.352, 2.17, 9.44], [0.887, 7.155, 9.377], [8.005, 2.241, 4.093], [5.941, 1.363, 6.637], [0.442, 1.208, 9.197], [2.074, 8.763, 4.289], [1.185, 9.73, 6.953], [1.957, 2.837, 1.552], [3.047, 10.08, 9.649], [4.934, 7.605, 3.475], [0.495, 1.067, 3.98]], "Zn": [[6.606, 1.773, 1.295], [4.238, 10.097, 1.629], [5.307, 6.513, 8.478], [4.564, 8.918, 6.581], [0.061, 4.179, 8.123], [7.352, 8.762, 1.138], [4.969, 4.173, 7.161], [0.867, 6.098, 3.009], [9.731, 7.339, 1.017], [2.18, 3.909, 4.473], [10.487, 6.66, 6.346], [1.002, 9.519, 1.006], [9.939, 9.186, 3.473]]}}, "structure_relaxed_by_dft": {"cubic_cell_side_angstrom": 10.955, "positions_angstrom": {"In": [[8.905, 0.036, 6.469], [7.947, 4.802, 6.454], [8.398, 7.696, 9.026], [8.269, 5.972, 3.345], [10.449, 4.526, 0.619], [4.335, 7.399, 0.201], [4.881, 2.509, 9.956], [2.528, 4.613, 9.633]], "O": [[10.624, 10.795, 7.673], [1.036, 7.853, 5.946], [9.665, 1.362, 4.919], [4.206, 1.431, 5.443], [3.712, 9.325, 3.308], [5.361, 10.532, 7.388], [8.948, 9.374, 5.156], [3.273, 4.155, 6.162], [6.038, 5.943, 3.992], [7.552, 9.244, 10.297], [8.438, 4.11, 4.413], [2.924, 9.633, 5.929], [7.093, 0.796, 5.128], [1.406, 10.946, 10.46], [3.219, 7.04, 4.435], [9.859, 4.972, 6.953], [7.294, 3.863, 9.02], [6.062, 2.846, 3.356], [0.744, 8.163, 2.896], [6.071, 6.523, 10.239], [0.073, 8.154, 10.914], [2.966, 9.145, 0.536], [0.392, 5.137, 9.855], [1.515, 2.22, 5.29], [10.75, 10.754, 2.255], [3.115, 3.026, 10.933], [1.145, 5.443, 4.816], [0.017, 2.516, 2.651], [9.553, 0.689, 10.324], [5.126, 0.732, 2.007], [10.021, 5.795, 2.221], [2.201, 0.397, 7.904], [5.572, 8.524, 1.697], [1.399, 4.728, 1.63], [3.544, 3.532, 3.02], [7.752, 9.272, 7.638], [8.596, 8.139, 2.414], [4.514, 0.354, 10.066], [4.258, 6.21, 1.978], [4.213, 7.001, 7.007], [2.655, 6.597, 10.254], [10.032, 2.463, 8.402], [4.751, 8.798, 9.372], [1.592, 5.798, 7.848], [5.795, 3.553, 0.647], [1.895, 8.764, 8.575], [8.709, 6.675, 5.244], [4.535, 2.191, 7.879], [8.223, 1.363, 2.282], [7.151, 5.361, 1.731], [5.865, 8.563, 5.052], [8.779, 3.268, 0.285], [4.524, 4.585, 8.992], [0.453, 2.429, 0.148], [8.807, 6.225, 10.525], [6.762, 1.247, 10.31], [2.372, 1.191, 2.783], [10.279, 7.636, 8.137], [7.588, 1.038, 7.86], [1.653, 2.9, 8.404], [7.148, 6.626, 7.444], [0.679, 10.248, 4.858], [6.444, 3.373, 6.304]], "Sn": [[4.303, 1.674, 3.5], [2.749, 2.114, 6.879], [7.561, 8.139, 5.97], [5.392, 4.625, 2.491], [6.231, 10.311, 9.208], [2.563, 6.193, 6.176], [9.925, 1.392, 1.206], [7.225, 4.933, 10.734], [8.348, 2.176, 9.421], [0.879, 7.14, 9.359], [7.996, 2.246, 4.089], [5.936, 1.374, 6.628], [0.442, 1.193, 9.197], [2.078, 8.77, 4.276], [1.179, 9.712, 6.941], [1.949, 2.831, 1.558], [3.042, 10.051, 9.634], [4.935, 7.605, 3.473], [0.492, 1.068, 3.977]], "Zn": [[6.607, 1.771, 1.283], [4.241, 10.097, 1.608], [5.296, 6.538, 8.482], [4.562, 8.914, 6.583], [0.068, 4.157, 8.1], [7.347, 8.751, 1.146], [4.953, 4.177, 7.181], [0.881, 6.097, 2.987], [9.726, 7.344, 1.026], [2.166, 3.896, 4.467], [10.485, 6.642, 6.318], [1.011, 9.484, 1.029], [9.924, 9.191, 3.476]]}}, "run_times": ["melt and quench on the learned potential PET-MAD-S 1.6 (with VASP's single points, to correct its pressure), 6 runs (100 to 103 atoms): 2,831 to 6,596 s each on 16 vCPUs (AMD EPYC, Intel Xeon).", "r²SCAN+rVV10 relaxation in VASP, 6 runs (100 to 103 atoms): 710 to 1,512 s each on 16 vCPUs (AMD EPYC, Intel Xeon).", "r²SCAN response to a field in VASP, 4 runs (100 to 103 atoms): 1,610 to 5,339 s each on 16 vCPUs (AMD EPYC).", "r²SCAN+rVV10 force constants in VASP, 4 runs (100 to 103 atoms): 1,339 to 2,122 s each on 16 vCPUs (AMD EPYC).", "r²SCAN+rVV10 elastic constants in VASP, 6 runs (100 to 103 atoms): 1,697 to 6,324 s each on 16 vCPUs (AMD EPYC, Intel Xeon).", "HSE06 levels in VASP, 4 runs (100 to 103 atoms): 237 to 634 s each on 16 vCPUs (AMD EPYC, Intel Xeon).", "r²SCAN optical spectrum in VASP, 4 runs (100 to 103 atoms): 1,529 to 2,959 s each on 16 vCPUs (AMD EPYC, Intel Xeon)."]}